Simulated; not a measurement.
{"formula": "CaLaPt4", "space_group": "F-43m", "property": "relaxed structure and formation energy", "method": {"name": "r²SCAN", "program": "our DFT code", "known_error": "On alloys and other crystals with few anions or none in our tests, it missed measured formation enthalpies by 0.05 eV per atom and volumes by 1.5% on average. Its competing phases and elements may have used any of our builds. Put on one zero, their energies agreed within 0.13 meV per atom in nine of ten, but about one magnetic run in fifty ended in another state."}, "notes": ["A learned potential took the relaxation's first steps, and DFT finished it. No distortion of lower symmetry was looked for, except any that an order of spins or orbitals brings, so the crystal may be unstable against one.", "The values with spin–orbit coupling rest on a further run, with no atom moved. All the others leave it out. In our tests on six compounds, our DFT code and VASP differed by 0.01 eV per atom on average in the coupling's effect on the formation energy.", "The hull is built from a list of measured and predicted phases of these elements, in the same method. Most of those were relaxed by a learned potential and then loosely by DFT, which in a few left the potential's cell as it was.", "In our tests the cohesive energies of 22 transition metals missed by 0.4 eV per atom on average, and a compound carries its elements' errors in proportion.", "The states at the Fermi level are averaged over about 0.1 eV.", "The formation energy is relative to fcc Ca, double hcp La and fcc Pt.", "Our list of phases has no other structure of this formula, so none was compared."], "structure": {"cell": {"a": 7.742}, "sites": [["Ca", "4a", 0, 0, 0], ["La", "4c", 0.25, 0.25, 0.25], ["Pt", "16e", 0.6255, 0.6255, 0.6255]], "relaxed_in": "r²SCAN", "before_relaxation": {"source": "a calculated one from the Alexandria database", "space_group": "F-43m", "cell": {"a": 7.788}, "sites": [["Ca", "4a", 0, 0, 0], ["La", "4c", 0.25, 0.25, 0.25], ["Pt", "16e", 0.6254, 0.6254, 0.6254]]}}, "values": {"formation_energy_eV_per_atom": -1.112, "energy_above_hull_meV_per_atom": 0, "cohesive_energy_eV_per_atom": 5.9, "band_gap_eV": 0.0, "states_at_fermi_level_per_eV_per_atom": 0.78, "unenhanced_sommerfeld_coefficient_mJ_per_K2_per_mol_of_atoms": 1.84, "density_g_per_cm3": 13.73, "volume_Å3_per_atom": 19.33, "magnetic_order": "none", "formation_energy_with_spin_orbit_eV_per_atom": -1.085, "band_gap_with_spin_orbit_eV": 0.0, "states_at_fermi_level_with_spin_orbit_per_eV_per_atom": 0.82, "dimensions_of_bonding": 3, "is_polar": false, "nearest_neighbours_Å": {"Pt–Pt": 2.73, "Ca–Pt": 3.21, "La–Pt": 3.21}, "neighbours": {"Ca": "12 Pt at 3.21 Å and 4 La at 3.35 Å", "La": "12 Pt at 3.21 Å and 4 Ca at 3.35 Å", "Pt": "6 Pt (3 at 2.73 and 3 at 2.75 Å), 3 Ca at 3.21 Å and 3 La at 3.21 Å [icosahedron]"}, "lowest_mixture_of_other_formulas": [{"formula": "Ca3LaPt8", "space_group": "R3m", "share_of_atoms": 0.667, "formation_energy_eV_per_atom": -1.065, "structure_is_by_analogy": true}, {"formula": "La7Pt16", "space_group": "I-42m", "share_of_atoms": 0.256, "formation_energy_eV_per_atom": -1.148, "structure_is_by_analogy": true}, {"formula": "La3Pt4", "space_group": "R-3", "share_of_atoms": 0.078, "formation_energy_eV_per_atom": -1.23, "structure_is_from": "the Materials Project"}], "energy_above_that_mixture_meV_per_atom": -13}, "notes_on_the_results": {"notes": ["The relaxed crystal is itself among the listed phases, one from Alexandria.", "No lower state came from starting with parallel spins."]}, "run_times": {"relaxation_and_ground_state": ["The learned potential PET-MAD, first guess at the structure, which DFT may not use (6 atoms): 15 s on 4 vCPUs (AMD EPYC).", "Our DFT code, r²SCAN single point, 5 runs (6 atoms): from 6 s (7×7×7 k-mesh, light settings) to 20 s (5×5×5 k-mesh, spin-polarised) on 4 vCPUs (Intel Xeon), summing to 52 s.", "Our DFT code, r²SCAN relaxation (6 atoms, 7×7×7 k-mesh, 4 steps): 12 s on 4 vCPUs (Intel Xeon).", "Our DFT code, r²SCAN single point with band energies (6 atoms, 7×7×7 k-mesh, bands at 72 k-points): 14 s on 4 vCPUs (Intel Xeon).", "Our DFT code, r²SCAN single point with density of states (6 atoms, 6×6×6 k-mesh, 12×12×12 k-mesh for the density of states): 12 s on 4 vCPUs (Intel Xeon).", "Our DFT code, r²SCAN+SOC single point with density of states (6 atoms, 6×6×6 k-mesh, 12×12×12 k-mesh for the density of states): 15 s on 16 vCPUs (AMD EPYC).", "Together these used 11 vCPU-minutes."]}}